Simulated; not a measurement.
{"formula": "Rh3Au2In8", "space_group": "Cmmm", "property": "electric field gradients and quadrupole couplings", "method": {"name": "r²SCAN", "program": "dft", "known_error": "These runs use's own PAW data, which differ from the ground state's."}, "notes": ["The gradients are for atoms at rest. Vzz is the tensor's principal value of largest size. A coupling is the size of eQVzz/h, for the isotope's tabulated quadrupole moment Q (Stone, IAEA, INDC(NDS)-0833, 2021). A site's number counts its element's sites in the structure's order.", "Spin–orbit coupling is left out, which can move the gradients at and beside Au and In. In our tests it moved some heavy elements' by next to nothing, and Bi's in Bi₂Se₃ by over half."], "caution": "Some of these results are doubtful; see the notes after them.", "structure": {"cell": {"a": 9.068, "b": 13.119, "c": 4.525}, "sites": [["Rh", "2a", 0, 0, 0], ["Rh", "4h", 0.2419, 0, 0.5], ["Au", "4i", 0, 0.2519, 0], ["In", "4j", 0, 0.1245, 0.5], ["In", "4j", 0, 0.3855, 0.5], ["In", "8p", 0.2448, 0.3807, 0]], "relaxed_in": "r²SCAN", "starting_structure": "a calculated one from the Alexandria database"}, "values": {"sites": {"Rh1": {"Vzz_1e21_V_per_m2": 3.39, "asymmetry": 0.47}, "Rh2": {"Vzz_1e21_V_per_m2": null}, "Au": {"Vzz_1e21_V_per_m2": 3.1, "asymmetry": 0.01, "Vzz_axis": "along b", "isotope": "197Au", "quadrupole_coupling_size_MHz": 41.0, "highest_NQR_line_MHz": 20.5}, "In1": {"Vzz_1e21_V_per_m2": -3.8, "asymmetry": 0.73, "isotope": "115In", "quadrupole_coupling_size_MHz": 70.9, "highest_NQR_line_MHz": 11.3}, "In2": {"Vzz_1e21_V_per_m2": -11.2, "asymmetry": 0.68, "isotope": "115In", "quadrupole_coupling_size_MHz": 209, "highest_NQR_line_MHz": 33.6}, "In3": {"Vzz_1e21_V_per_m2": 10.5, "asymmetry": 0.24, "isotope": "115In", "quadrupole_coupling_size_MHz": 196, "highest_NQR_line_MHz": 32.6}}}, "ground_state": {"method": "r²SCAN", "program": "dft", "energy_above_hull_meV_per_atom": 19, "magnetic_order": "none"}, "notes_on_the_results": {"notes": ["In 10²¹ V/m², Vzz comes out as −0.85 (asymmetry 0.90) at Rh2. That isn't given as a value, since it changes much with the k-points.", "At Au, a coarser mesh of k-points changes the gradient by 16%.", "By Löwdin's projections in the DFT code, Au's d orbitals hold 9.61 electrons, and dxy + dx²−y² − (dxz + dyz)/2 − dz² is 0.00, with z along the axis of Vzz. These counts move charge from anions to cations, so they compare only between sites with like neighbours, and to about 0.03 electron. A positive imbalance makes Vzz more positive, but uneven p orbitals, which aren't counted, often outweigh it.", "The gradient at Au is less sure than the known error says. Those of linear gold(I) were 11 to 38% too small, and those of square-planar gold(III) up to 1.9 mm/s off, most of all where the measured one is near zero.", "At Rh1, In1, In2 and In3, a coarser mesh of k-points may change the gradient by up to a quarter, or by 0.04 × 10²¹ V/m² where it is small.", "Where the asymmetry is near 1, Vzz's sign and axis say little."]}, "run_times": {"this_property": ["r²SCAN single point with electric field gradients (13 atoms, 686 k-points): 80 s on 4 vCPUs (Intel Xeon).", "r²SCAN single point with electric field gradients on a coarser k-mesh as a check (13 atoms, 336 k-points): 34 s on 4 vCPUs (Intel Xeon).", "r²SCAN single point (13 atoms, 336 k-points): 16 s on 16 vCPUs (AMD EPYC).", "Together these used 12 vCPU-minutes."]}}